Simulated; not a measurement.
{"formula": "LaPd3", "space_group": "Pm-3m", "property": "relaxed structure and ground state", "method": {"name": "AM05", "program": "VASP 6.6.1", "in_general": "The crystal is relaxed with density functional theory in VASP, a plane-wave PAW code, using AM05, a GGA functional, with spin. DFT starts from a learned potential's guess (PET-MAD or PET-OMat) where that lies near the starting structure, and from the starting structure too where the guess goes far. A few collinear magnetic orders are tried wherever a moment survives, and the relaxation keeps the starting symmetry unless such an order lowers it. All this is at 0 K, for perfectly ordered crystals, without zero-point energy, spin–orbit coupling, a Hubbard U or long-range dispersion forces. VASP gives the energies, forces and stresses, and our own optimiser moves the atoms and the cell, with the stress corrected for the finite cutoff."}, "structure": {"cell": {"a": 4.147}, "sites": [["La", "1a", 0, 0, 0], ["Pd", "3c", 0, 0.5, 0.5]], "relaxed_in": "AM05", "starting_structure": "a measured one from the Crystallography Open Database", "before_relaxation": {"space_group": "Pm-3m", "cell": {"a": 4.228}, "sites": [["La", "1a", 0, 0, 0], ["Pd", "3c", 0, 0.5, 0.5]]}}, "values": {"volume_Å3_per_atom": 17.82, "density_g_per_cm3": 10.67, "formation_energy_eV_per_atom": -0.781, "band_gap_eV": 0.0, "magnetic_order": "none"}, "measured": ["Measured at an unlisted temperature: a = 4.228 Å (Croft and Levine, Journal of Applied Physics 53, 2122, 1982; COD 1523422). The relaxed volume is 5.6% smaller."], "notes_on_the_results": {"notes": ["Relaxed LaPd₃: space group Pm-3m, 4 atoms in the primitive cell, 17.82 Å³ per atom, 10.67 g/cm³", "Neighbours: La has 12 Pd at 2.93 Å [cuboctahedron]. Pd has 4 La at 2.93 Å and 8 Pd at 2.93 Å [cuboctahedron].", "Formation energy: −0.781 eV per atom, from double hcp La (space group P6_3/mmc) and fcc Pd (space group Fm-3m).", "Magnetism: no moments. No lower state came from starting with parallel spins.", "Band gap (AM05): none, so it is a metal. The density of states at the Fermi level, averaged over about 0.1 eV, is 0.23 per eV per atom."]}, "run_times": {"this_calculation": ["VASP, AM05 single point, 3 runs (4 atoms, light settings): from 22 s (500 k-points) to 7.6 min (54 k-points, spin-polarised) on 16 vCPUs, summing to 8.3 min.", "The learned potential PET-OMat, finite-difference Hessian to precondition DFT's relaxation, 2 runs (4 atoms): 7 to 12 s each on 4 vCPUs (AMD EPYC).", "VASP, AM05 relaxation, 2 runs (4 atoms, 3 steps): 32 s (256 k-points) and 1.8 min (1,458 k-points) on 16 vCPUs (Intel Xeon).", "VASP, AM05 single point with band energies (4 atoms, 686 k-points, bands at 78 k-points): 58 s on 16 vCPUs (AMD EPYC).", "Together these used 3.1 vCPU-hours."]}}